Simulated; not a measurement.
{"material": "amorphous Mg₀.₆Ga₀.₄O₁.₂ on GaN", "family": "amorphous insulators on GaN and silicon carbide", "design": {"channel": "GaN", "host": "Mg", "guest": "Ga", "share": 0.4, "nitrogen": 0}, "what": "one cell of amorphous Mg₀.₆Ga₀.₄O₁.₂", "formula": "Ga24Mg36O72", "method": "Quenched from the melt with the learned potential PET-MAD, which also gave the vibrations, and relaxed with its cell in r²SCAN (our DFT code). The gap with vibrations is from one snapshot, so its difference from the gap at rest is noisy. A gap is at Γ. It passes over one filled level for every 20 anions, and up to as many empty ones that are spread over fewer than ten atoms. The optical permittivity is from r²SCAN in VASP.", "check_against_measurements": {"summary": "Barriers for holes were compared with 18 photoemission values from three groups, mostly of simple oxides on GaN. A change of insulator within one group's values was 0.63 eV off, against 1.03 eV for predicting no change, but among the metal oxides alone it was hardly better than predicting no change. Barriers for electrons failed the same check (1.6 eV off, no better than no change), and oxynitrides, the interface's own dipole and the other properties are unchecked.", "properties": {"barrier for holes": {"bar": "missed, with an error in a change of 0.63 eV, where 0.5 was allowed and predicting no change gives 1.03", "least_change_taken_as_resolved": "0.65 eV"}}, "failed": {"barrier for electrons": "an error in a change of 1.63 eV, against a bar of 0.50 and 1.60 for predicting no change"}}, "known_limit": "Against 12 measured cases on GaN and SiC, ten of this method's conduction edges were within about 0.8 eV, as often high as low. MgO's was about 3 eV too low, and that of an oxide of Al and Ti 1.5 eV too high. So a change in the barrier for electrons between insulators was no better than predicting none.", "caveats": ["By our own rule, a cell is partly crystallised if its cations' strongest Bragg peak is over half a perfect crystal's. Glassy ones have 0.15 to 0.4 of it, and some lie between.", "The hybrid's gaps of these glasses can miss those of real films by about 2 eV either way. Silica's is 9.9 eV against a measured 8.9 (Afanas'ev and Stesmans, 2000), and MgO's barriers on GaN are 2.3 eV for holes and 0.1 for electrons, against a measured 1.2 and 2.8 (Supardan and colleagues, 2019)."], "quench_ps": 14.1, "partly_crystallised": false, "density_g_cm3": 3.823, "optical_permittivity_zz": 3.07, "gap_ev": {"r2scan": 2.942, "hse06": 4.009, "dielectric_dependent_pbe0": 5.473, "dielectric_dependent_pbe0_with_vibrations": 5.229}, "cations": {"Ga": {"anions_around": 4.208, "median_bond_angstrom": 1.865}, "Mg": {"anions_around": 4.556, "median_bond_angstrom": 2.022}}, "largest_force_left_ev_angstrom": 0.035, "structure_from_learned_potential": {"lattice_angstrom": [[11.699, 0.0, 0.0], [0.0, 11.699, 0.0], [0.0, 0.0, 11.699]], "sites_fractional": [["Mg", 0.4849, 0.3164, 0.4784], ["Ga", 0.5458, 0.3646, 0.7953], ["O", 0.1809, 0.2512, 0.6954], ["O", 0.7973, 0.2725, 0.374], ["O", 0.599, 0.8814, 0.1747], ["O", 0.318, 0.3256, 0.5112], ["Mg", 0.0071, 0.3148, 0.6825], ["Mg", 0.3424, 0.3114, 0.6817], ["Ga", 0.4426, 0.2423, 0.968], ["O", 0.1021, 0.1659, 0.946], ["O", 0.5621, 0.1067, 0.9716], ["Ga", 0.9224, 0.7616, 0.8806], ["O", 0.5614, 0.7268, 0.7457], ["Mg", 0.4195, 0.7632, 0.5189], ["O", 0.852, 0.1877, 0.0177], ["O", 0.242, 0.021, 0.795], ["Mg", 0.2059, 0.1942, 0.5229], ["O", 0.0129, 0.2176, 0.532], ["Ga", 0.1458, 0.7307, 0.4692], ["O", 0.1996, 0.9682, 0.2025], ["O", 0.9638, 0.6954, 0.7334], ["O", 0.9327, 0.3785, 0.8433], ["O", 0.8205, 0.5562, 0.4211], ["Ga", 0.5818, 0.506, 0.5888], ["O", 0.7051, 0.4417, 0.2093], ["O", 0.9811, 0.2124, 0.2396], ["O", 0.8886, 0.0476, 0.393], ["Mg", 0.4881, 0.5508, 0.3338], ["Mg", 0.7307, 0.701, 0.4182], ["O", 0.9844, 0.4743, 0.6305], ["Mg", 0.7165, 0.7094, 0.7088], ["Mg", 0.2732, 0.9698, 0.3895], ["Ga", 0.4969, 0.8654, 0.7448], ["O", 0.5842, 0.4541, 0.4374], ["O", 0.3225, 0.5377, 0.3647], ["Ga", 0.7734, 0.8473, 0.169], ["Mg", 0.602, 0.8955, 0.348], ["Ga", 0.5734, 0.3521, 0.175], ["Mg", 0.3326, 0.3792, 0.2581], ["Mg", 0.8727, 0.0247, 0.9591], ["O", 0.2088, 0.2269, 0.1983], ["O", 0.4825, 0.8921, 0.903], ["Mg", 0.9661, 0.5379, 0.3435], ["Ga", 0.2511, 0.9293, 0.652], ["O", 0.3358, 0.1383, 0.0106], ["Mg", 0.6376, 0.1422, 0.7384], ["Ga", 0.8542, 0.0769, 0.7106], ["Ga", 0.0785, 0.5795, 0.6993], ["O", 0.3825, 0.7809, 0.1413], ["Mg", 0.3127, 0.0912, 0.167], ["O", 0.3188, 0.3736, 0.9639], ["Mg", 0.4317, 0.613, 0.7479], ["O", 0.6626, 0.2175, 0.152], ["O", 0.5226, 0.3676, 0.6387], ["Ga", 0.7918, 0.541, 0.1296], ["O", 0.9982, 0.67, 0.9811], ["O", 0.3621, 0.8196, 0.6768], ["O", 0.9346, 0.8489, 0.1913], ["O", 0.8129, 0.7415, 0.576], ["O", 0.3048, 0.0414, 0.5545], ["O", 0.9389, 0.9775, 0.6235], ["Mg", 0.6858, 0.2287, 0.9807], ["O", 0.5657, 0.6951, 0.3228], ["Ga", 0.9639, 0.8192, 0.6219], ["Mg", 0.8196, 0.2142, 0.1983], ["Mg", 0.2998, 0.5061, 0.537], ["Ga", 0.9526, 0.2667, 0.3939], ["Ga", 0.2699, 0.4785, 0.8599], ["O", 0.5271, 0.8858, 0.4943], ["O", 0.974, 0.1626, 0.7712], ["Mg", 0.409, 0.047, 0.8716], ["Ga", 0.2109, 0.588, 0.2625], ["O", 0.7501, 0.6959, 0.1128], ["O", 0.4422, 0.2385, 0.8064], ["O", 0.1339, 0.07, 0.4135], ["O", 0.0467, 0.3605, 0.0458], ["O", 0.1694, 0.6918, 0.1445], ["Mg", 0.7756, 0.4341, 0.8152], ["Mg", 0.1728, 0.6665, 0.9692], ["O", 0.2753, 0.8101, 0.4406], ["O", 0.6478, 0.0581, 0.314], ["O", 0.7567, 0.0385, 0.8288], ["Mg", 0.9852, 0.498, 0.9597], ["Ga", 0.6859, 0.6605, 0.9661], ["Ga", 0.531, 0.742, 0.1745], ["Mg", 0.8589, 0.5717, 0.5835], ["O", 0.2285, 0.8274, 0.9698], ["O", 0.4547, 0.601, 0.571], ["O", 0.3339, 0.6154, 0.9173], ["Mg", 0.6283, 0.0487, 0.1413], ["Mg", 0.0947, 0.0927, 0.2503], ["O", 0.7592, 0.8345, 0.3326], ["O", 0.7553, 0.9637, 0.0578], ["Ga", 0.1367, 0.1408, 0.7958], ["O", 0.397, 0.0437, 0.2991], ["Mg", 0.2071, 0.2651, 0.0286], ["O", 0.1231, 0.5393, 0.85], ["O", 0.3167, 0.4747, 0.7135], ["Mg", 0.7362, 0.1252, 0.4487], ["Mg", 0.9981, 0.7037, 0.1491], ["O", 0.7766, 0.5234, 0.9664], ["O", 0.7182, 0.534, 0.6724], ["O", 0.5417, 0.6657, 0.0284], ["Mg", 0.461, 0.507, 0.0081], ["O", 0.7631, 0.7551, 0.8665], ["Mg", 0.6407, 0.9595, 0.9265], ["O", 0.6838, 0.2922, 0.8203], ["Mg", 0.1346, 0.9014, 0.8557], ["Ga", 0.237, 0.8365, 0.131], ["O", 0.9734, 0.9077, 0.8938], ["O", 0.5486, 0.3472, 0.0125], ["Mg", 0.4757, 0.0279, 0.5604], ["Mg", 0.4005, 0.7647, 0.9719], ["O", 0.5445, 0.1622, 0.4912], ["O", 0.463, 0.4739, 0.1816], ["O", 0.1196, 0.8536, 0.6893], ["O", 0.5306, 0.5086, 0.8444], ["O", 0.0911, 0.6435, 0.3486], ["O", 0.0184, 0.8252, 0.4726], ["O", 0.2006, 0.4536, 0.1852], ["O", 0.0378, 0.3916, 0.3522], ["Ga", 0.9692, 0.2581, 0.9416], ["Ga", 0.5136, 0.1352, 0.3394], ["O", 0.5162, 0.0215, 0.7232], ["Mg", 0.9135, 0.8855, 0.3529], ["Ga", 0.0003, 0.0561, 0.4993], ["O", 0.4749, 0.2835, 0.2939], ["O", 0.1755, 0.6217, 0.5825], ["Ga", 0.083, 0.3455, 0.2037], ["O", 0.9373, 0.5474, 0.1782], ["Mg", 0.7323, 0.4243, 0.3724], ["O", 0.7521, 0.1414, 0.6147]]}, "structure_after_r2scan": {"lattice_angstrom": [[11.761, 0.203, -0.13], [0.203, 11.688, 0.093], [-0.13, 0.093, 11.698]], "sites_fractional": [["Mg", 0.4837, 0.3165, 0.4797], ["Ga", 0.5401, 0.3631, 0.7951], ["O", 0.1788, 0.2524, 0.6941], ["O", 0.7967, 0.2727, 0.3728], ["O", 0.597, 0.8835, 0.1747], ["O", 0.3167, 0.3258, 0.5122], ["Mg", 0.0064, 0.3158, 0.679], ["Mg", 0.3363, 0.31, 0.6812], ["Ga", 0.4374, 0.2447, 0.97], ["O", 0.1015, 0.1688, 0.9443], ["O", 0.5588, 0.108, 0.9719], ["Ga", 0.925, 0.7642, 0.8814], ["O", 0.5651, 0.7252, 0.7501], ["Mg", 0.4189, 0.7645, 0.523], ["O", 0.8512, 0.19, 0.0156], ["O", 0.2424, 0.0211, 0.7984], ["Mg", 0.2024, 0.1952, 0.5212], ["O", 0.0115, 0.2134, 0.532], ["Ga", 0.1466, 0.7313, 0.4693], ["O", 0.2, 0.965, 0.2037], ["O", 0.9708, 0.7005, 0.7368], ["O", 0.9289, 0.3803, 0.8389], ["O", 0.8205, 0.5524, 0.4206], ["Ga", 0.5839, 0.5023, 0.5874], ["O", 0.7165, 0.4305, 0.2015], ["O", 0.9775, 0.2143, 0.2371], ["O", 0.8895, 0.0471, 0.3908], ["Mg", 0.4889, 0.5559, 0.3326], ["Mg", 0.7325, 0.7001, 0.4164], ["O", 0.9912, 0.4779, 0.6282], ["Mg", 0.7179, 0.7097, 0.706], ["Mg", 0.2723, 0.9687, 0.3912], ["Ga", 0.4973, 0.8647, 0.7501], ["O", 0.5844, 0.4523, 0.4359], ["O", 0.3272, 0.5365, 0.3645], ["Ga", 0.772, 0.8469, 0.169], ["Mg", 0.5999, 0.8953, 0.3481], ["Ga", 0.5765, 0.3507, 0.1734], ["Mg", 0.3413, 0.3877, 0.2552], ["Mg", 0.8695, 0.0246, 0.9616], ["O", 0.201, 0.2198, 0.1955], ["O", 0.4814, 0.893, 0.9059], ["Mg", 0.9687, 0.5347, 0.3504], ["Ga", 0.2507, 0.9307, 0.6568], ["O", 0.336, 0.1384, 0.013], ["Mg", 0.637, 0.146, 0.7268], ["Ga", 0.8549, 0.0804, 0.7102], ["Ga", 0.082, 0.5811, 0.6989], ["O", 0.3847, 0.7757, 0.1422], ["Mg", 0.3088, 0.0876, 0.1677], ["O", 0.314, 0.3703, 0.9676], ["Mg", 0.4343, 0.615, 0.7468], ["O", 0.6629, 0.2141, 0.15], ["O", 0.5252, 0.3656, 0.6375], ["Ga", 0.7963, 0.5401, 0.1287], ["O", 0.9992, 0.6668, 0.9834], ["O", 0.3644, 0.8187, 0.6805], ["O", 0.9327, 0.8479, 0.1911], ["O", 0.8141, 0.7377, 0.5752], ["O", 0.3027, 0.0395, 0.557], ["O", 0.9336, 0.9765, 0.6227], ["Mg", 0.6821, 0.224, 0.9781], ["O", 0.5745, 0.6922, 0.32], ["Ga", 0.9647, 0.8198, 0.6225], ["Mg", 0.818, 0.2318, 0.1929], ["Mg", 0.3028, 0.5073, 0.538], ["Ga", 0.952, 0.2626, 0.3911], ["Ga", 0.2744, 0.4794, 0.8608], ["O", 0.5245, 0.8826, 0.493], ["O", 0.9749, 0.1633, 0.7664], ["Mg", 0.4089, 0.0505, 0.8742], ["Ga", 0.208, 0.5851, 0.2662], ["O", 0.7506, 0.6967, 0.112], ["O", 0.4371, 0.2408, 0.8076], ["O", 0.131, 0.0676, 0.413], ["O", 0.042, 0.3623, 0.0463], ["O", 0.1696, 0.6912, 0.1481], ["Mg", 0.7672, 0.4331, 0.8184], ["Mg", 0.1738, 0.6641, 0.9737], ["O", 0.2741, 0.8078, 0.4407], ["O", 0.6426, 0.057, 0.3165], ["O", 0.7571, 0.0434, 0.827], ["Mg", 0.9868, 0.4982, 0.9503], ["Ga", 0.6889, 0.6673, 0.963], ["Ga", 0.5368, 0.7429, 0.1712], ["Mg", 0.8575, 0.5676, 0.5829], ["O", 0.227, 0.8246, 0.9718], ["O", 0.4563, 0.6014, 0.5725], ["O", 0.3363, 0.6138, 0.9204], ["Mg", 0.6271, 0.0493, 0.1416], ["Mg", 0.0921, 0.0913, 0.2484], ["O", 0.7599, 0.8346, 0.3324], ["O", 0.7519, 0.9631, 0.0554], ["Ga", 0.1357, 0.143, 0.7954], ["O", 0.3926, 0.0451, 0.3048], ["Mg", 0.2032, 0.2643, 0.0289], ["O", 0.1259, 0.5386, 0.8503], ["O", 0.3211, 0.4742, 0.7153], ["Mg", 0.7399, 0.1245, 0.4437], ["Mg", 0.9978, 0.7018, 0.1507], ["O", 0.7773, 0.526, 0.9656], ["O", 0.7188, 0.5328, 0.6705], ["O", 0.546, 0.6693, 0.0243], ["Mg", 0.4703, 0.5134, 0.0068], ["O", 0.7671, 0.7574, 0.863], ["Mg", 0.64, 0.9652, 0.9211], ["O", 0.6803, 0.2906, 0.82], ["Mg", 0.1328, 0.9041, 0.857], ["Ga", 0.238, 0.8329, 0.1335], ["O", 0.9733, 0.909, 0.8968], ["O", 0.5445, 0.3472, 0.0118], ["Mg", 0.4732, 0.0243, 0.5611], ["Mg", 0.398, 0.7662, 0.972], ["O", 0.5372, 0.1595, 0.4954], ["O", 0.4703, 0.4794, 0.1809], ["O", 0.1209, 0.859, 0.691], ["O", 0.5328, 0.5075, 0.8431], ["O", 0.0909, 0.6402, 0.3535], ["O", 0.0177, 0.8258, 0.4743], ["O", 0.1991, 0.4508, 0.19], ["O", 0.0396, 0.3851, 0.3547], ["Ga", 0.9663, 0.2603, 0.9421], ["Ga", 0.5087, 0.1344, 0.3428], ["O", 0.5207, 0.0197, 0.7243], ["Mg", 0.912, 0.8858, 0.3516], ["Ga", 0.0005, 0.0519, 0.4999], ["O", 0.477, 0.2844, 0.2912], ["O", 0.179, 0.6239, 0.5858], ["Ga", 0.0828, 0.344, 0.205], ["O", 0.9381, 0.549, 0.186], ["Mg", 0.732, 0.4257, 0.3699], ["O", 0.7527, 0.1458, 0.6095]]}, "run_times": ["r²SCAN and HSE06 on the channel's crystal in our DFT code (4 atoms): 11 s on 16 vCPUs (Intel Xeon).", "melt, quench and vibrations of the glass with PET-MAD, 6 runs (132 atoms): 2,598 to 3,046 s each on 4 vCPUs (AMD EPYC).", "r²SCAN relaxation of the glass in our DFT code, 6 runs (132 atoms): 172 to 951 s each on 16 vCPUs (AMD EPYC, Intel Xeon).", "levels of the glass in our DFT code, once with HSE06 and twice with dielectric-dependent PBE0, 6 runs (132 atoms): 370 to 1,791 s each on 16 vCPUs (AMD EPYC, Intel Xeon).", "melt and quench of the insulator on the channel with PET-MAD, 10 runs (309 atoms): 915 to 1,760 s each on 16 vCPUs (AMD EPYC, Intel Xeon).", "r²SCAN relaxation of the stack in our DFT code, 10 runs (399 atoms): 280 to 619 s each on 16 vCPUs (AMD EPYC, Intel Xeon)."]}